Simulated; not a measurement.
{"formula": "FeNi2PtN", "space_group": "P4/mmm", "property": "magnetocrystalline anisotropy and orbital moments", "method": {"name": "r²SCAN with spin–orbit coupling, in the projected form, by second variation, summed by tetrahedra", "program": "dft", "known_error": "On 20 ferromagnetic metals in our tests, given their measured structures and orders, it had the measured easy direction for 16 and the anisotropy constant within a factor of two for 10, but another order can reverse its sign. r²SCAN has no unique form for spins that can tilt. On 60 random magnets with small cells, in the DFT code but with smearing, older PAW data and coarser k-meshes, the spin–orbit part in its multicollinear form, which we trust less, differed from the projected form's by a median of 21%, and had the other sign for 6. In the projected form, second variation came within 10% of self-consistent runs for 56 of the 58 of those that had both."}, "notes": ["The anisotropy is for 0 K, and includes the dipolar energy. We haven't tested the orbital moments against measurements.", "The remaining notes are on the crystal's structure and ground state.", "r²SCAN can give a metal moments that are too large, or that the real one lacks, and can choose the wrong order."], "caution": "Some of these results are doubtful; see the notes after them.", "structure": {"cell": {"a": 3.787, "c": 3.842}, "sites": [["Fe", "1a", 0, 0, 0], ["Ni", "2e", 0, 0.5, 0.5], ["Pt", "1c", 0.5, 0.5, 0], ["N", "1b", 0, 0, 0.5]], "relaxed_in": "r²SCAN", "starting_structure": "a calculated one from the Alexandria database"}, "values": {"anisotropy_constant_MJ_per_m3": -0.76, "anisotropy_energy_meV_per_magnetic_atom": -0.26, "easy_plane_at_right_angles_to": "c", "direction_is_clear_of_the_k_point_error": true, "field_that_turns_it_out_of_the_plane_T": 2.1, "spin_magnetisation_T": 0.9, "orbital_moments_μB": {"spins along c": {"Fe": 0.08, "Ni": 0.01, "Pt": 0.129, "N": 0.0}, "spins along [110]": {"Fe": 0.028, "Ni": 0.003, "Pt": 0.125, "N": 0.004}}}, "ground_state": {"method": "r²SCAN", "program": "dft", "energy_above_hull_meV_per_atom": 30, "magnetic_order": "ferromagnetic"}, "notes_on_the_results": {"notes": ["Spin–orbit coupling is added to the collinear state by second variation. In r²SCAN the spin moments within atomic spheres are Fe 2.85, Ni 0.45, Pt 0.39 μB. The magnetic atoms are taken to be those of Fe.", "The spins lie in the plane at right angles to c. Along c they cost 0.261 meV per magnetic atom more, so K = −0.76 MJ/m³, to within about 0.12 from the k-points and how they are summed.", "In meV per magnetic atom, the energy along [110] less that along c is made of −0.190 from spin–orbit coupling in second variation with smearing, −0.081 from removing the smearing and +0.010 from the dipolar fields between the atoms (without a sample's shape). Half the change in each element's spin–orbit energy is Fe +1.031, Ni −0.098, Pt −0.852, N +0.005. That splits what two elements cause together equally between them, and would add up to the first part if second order were exact. Here the shares add up to +0.086, which is far from it, so they are at best a rough guide to which element causes the anisotropy.", "Orbital moments are means over a site's atoms, projected on orthogonalised (Löwdin) atomic orbitals, in second variation, and positive where parallel to the atom's spin.", "As a magnet it has no easy axis, and so no magnetic hardness.", "The elements' parts nearly cancel, so second variation may be far off a self-consistent result.", "The dipolar part is summed over the spin density of the run without spin–orbit coupling. It leaves out each atom's field on itself, taking an atom to be all the points that lie nearest to it. With touching spheres as the atoms, it would be +0.000 meV per magnetic atom, in place of +0.010.", "In its projected form, r²SCAN sees the spin density only along the direction that is being tested, so a tilt of the spins away from that direction has no exchange field.", "By the DFT code's own check, second variation's spin–orbit part may be off even in sign, through terms of higher order in the coupling or too coarse a k-mesh.", "The finest k-mesh has 18,522 points. The directions' energies are summed on it by tetrahedra, which have no smearing but converge more slowly with the k-mesh. The density, the spin and orbital moments and the elements' shares have a Gaussian smearing of 0.1 eV. The PAW data and the cutoff, of 627 eV, are the defaults of the DFT code."]}, "run_times": {"this_property": ["r²SCAN single point (5 atoms, 686 k-points, spin-polarised): 46 s on 4 vCPUs (Intel Xeon).", "NumPy and SciPy, dipolar sum over the spin density: 8 s on 4 vCPUs (Intel Xeon).", "r²SCAN single point with force-theorem magnetic anisotropy, continued from the converged state, 2 runs (5 atoms, 686 k-points, spin-polarised): 4.8 min (5,488-point k-mesh for the non-self-consistent bands) and 9.4 min (18,522-point k-mesh for the non-self-consistent bands) on 4 vCPUs (Intel Xeon).", "Together these used 60 vCPU-minutes."]}}